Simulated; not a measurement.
{"formula": "C16H10HgN4O2", "space_group": "P-1", "property": "electric field gradients and quadrupole couplings", "method": {"name": "r²SCAN+rVV10", "program": "dft", "known_error": "These runs use's own PAW data, which differ from the ground state's."}, "notes": ["The gradients are for atoms at rest. Vzz is the tensor's principal value of largest size. A coupling is the size of eQVzz/h, for the isotope's tabulated quadrupole moment Q (Stone, IAEA, INDC(NDS)-0833, 2021). A site's number counts its element's sites in the structure's order.", "Spin–orbit coupling is left out, which can move the gradients at and beside Hg. In our tests it moved some heavy elements' by next to nothing, and Bi's in Bi₂Se₃ by over half.", "We haven't compared a gradient at Hg with measurement, so the known error doesn't cover it.", "Our tests had no ²H, and no ¹⁴N in a molecule. Where water or a CH₃, NH₃ or NH₄ group turns, a measured coupling is an average, and can be far smaller.", "The remaining notes are on the crystal's structure and ground state.", "In a crystal of molecules, the gap in r²SCAN+rVV10 was typically 35 to 45% narrower than by G₀W₀ in our tests."], "values": {"sites": {"Hg": {"Vzz_1e21_V_per_m2": -80.1, "asymmetry": 0.26, "Vzz_axis": "towards a neighbouring N", "isotope": "201Hg", "quadrupole_coupling_size_MHz": 750, "highest_NQR_line_MHz": 379}, "C1": {"Vzz_1e21_V_per_m2": -2.86, "asymmetry": 0.58}, "C2": {"Vzz_1e21_V_per_m2": 3.17, "asymmetry": 0.32}, "C3": {"Vzz_1e21_V_per_m2": -2.01, "asymmetry": 0.76}, "C4": {"Vzz_1e21_V_per_m2": 2.21, "asymmetry": 0.51}, "C5": {"Vzz_1e21_V_per_m2": 3.02, "asymmetry": 0.12}, "C6": {"Vzz_1e21_V_per_m2": 3.43, "asymmetry": 0.02}, "C7": {"Vzz_1e21_V_per_m2": 3.24, "asymmetry": 0.61}, "C8": {"Vzz_1e21_V_per_m2": 3.09, "asymmetry": 0.53}, "O": {"Vzz_1e21_V_per_m2": -13.1, "asymmetry": 0.5, "isotope": "17O", "quadrupole_coupling_size_MHz": 8.11, "highest_NQR_line_MHz": 2.33}, "N1": {"Vzz_1e21_V_per_m2": -3.7, "asymmetry": 0.49, "isotope": "14N", "quadrupole_coupling_size_MHz": 1.83, "highest_NQR_line_MHz": 1.59}, "N2": {"Vzz_1e21_V_per_m2": -10.5, "asymmetry": 0.49, "isotope": "14N", "quadrupole_coupling_size_MHz": 5.17, "highest_NQR_line_MHz": 4.52}, "H1": {"Vzz_1e21_V_per_m2": 2.8, "asymmetry": 0.06, "isotope": "2H", "quadrupole_coupling_size_MHz": 0.194, "highest_NQR_line_MHz": 0.148}, "H2": {"Vzz_1e21_V_per_m2": 2.71, "asymmetry": 0.1, "isotope": "2H", "quadrupole_coupling_size_MHz": 0.187, "highest_NQR_line_MHz": 0.145}, "H3": {"Vzz_1e21_V_per_m2": 2.78, "asymmetry": 0.05, "isotope": "2H", "quadrupole_coupling_size_MHz": 0.192, "highest_NQR_line_MHz": 0.147}, "H4": {"Vzz_1e21_V_per_m2": 2.75, "asymmetry": 0.04, "isotope": "2H", "quadrupole_coupling_size_MHz": 0.19, "highest_NQR_line_MHz": 0.144}, "H5": {"Vzz_1e21_V_per_m2": 2.57, "asymmetry": 0.06, "isotope": "2H", "quadrupole_coupling_size_MHz": 0.177, "highest_NQR_line_MHz": 0.136}}}, "structure": {"cell": {"a": 4.552, "b": 7.268, "c": 10.753, "alpha": 107.92, "beta": 95.6, "gamma": 96.86}, "sites": [["Hg", "1a", 0, 0, 0], ["C", "2i", 0.0093, 0.2171, 0.7973], ["C", "2i", 0.0183, 0.6206, 0.3691], ["C", "2i", 0.0884, 0.236, 0.6772], ["C", "2i", 0.1774, 0.6608, 0.1333], ["C", "2i", 0.1963, 0.4981, 0.2987], ["C", "2i", 0.2763, 0.5191, 0.1805], ["C", "2i", 0.3187, 0.97, 0.7801], ["C", "2i", 0.3756, 0.993, 0.6541], ["O", "2i", 0.4365, 0.8569, 0.8291], ["N", "2i", 0.1212, 0.0792, 0.8428], ["N", "2i", 0.2662, 0.1168, 0.6056], ["H", "2i", 0.0475, 0.3895, 0.5388], ["H", "2i", 0.2387, 0.6775, 0.0417], ["H", "2i", 0.2792, 0.386, 0.3331], ["H", "2i", 0.421, 0.424, 0.1277], ["H", "2i", 0.481, 0.1, 0.4026]], "relaxed_in": "r²SCAN+rVV10", "starting_structure": "a measured one from the Crystallography Open Database"}, "ground_state": {"method": "r²SCAN+rVV10", "program": "dft", "energy_above_hull_meV_per_atom": 249, "magnetic_order": "none"}, "run_times": {"this_property": ["r²SCAN+rVV10 single point with electric field gradients (33 atoms, 120 k-points): 35 s on 4 vCPUs (Intel Xeon)."]}}